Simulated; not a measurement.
{"formula": "SnGe2As4", "space_group": "P-42m", "property": "band gap", "method": {"name": "HSE06, without phonons or spin–orbit coupling, but for the values that name the coupling", "program": "dft", "known_error": "In our tests on 27 semiconductors to which it gave under 1 eV, HSE06 missed the measured gap by 0.2 eV on average."}, "notes": ["The change that spin–orbit coupling makes to the gap is from HSE06 made self-consistent with it."], "structure": {"cell": {"a": 5.508, "c": 5.667}, "sites": [["Sn", "1a", 0, 0, 0], ["Ge", "2f", 0.5, 0, 0.5], ["As", "4n", 0.2896, 0.2896, 0.2353]], "relaxed_in": "r²SCAN+rVV10", "starting_structure": "a calculated one from the Alexandria database"}, "values": {"band_gap_eV": 0.49, "gap_type": "direct", "valence_top_at": "Γ", "conduction_bottom_at": "Γ", "least_direct_gap_eV": 0.49, "band_gap_with_spin_orbit_eV": 0.45, "least_direct_gap_with_spin_orbit_eV": 0.45}, "ground_state": {"method": "r²SCAN+rVV10", "program": "dft", "energy_above_hull_meV_per_atom": 54, "band_gap_eV": 0.24, "band_gap_with_spin_orbit_eV": 0.21, "magnetic_order": "none"}, "notes_on_the_results": {"notes": ["The coupling changes the ground state's gap by at most a third, and on average narrows its direct gaps by under a third of the least one, so the bands are taken not to be inverted by it."]}, "run_times": {"this_property": ["HSE06 single point with band energies, 2 runs (7 atoms, 5×5×5 k-mesh, bands at 5 k-points): 27 to 29 s each on 16 vCPUs (AMD EPYC).", "HSE06+SOC single point (7 atoms, 5×5×5 k-mesh): 1.8 min on 16 vCPUs (AMD EPYC).", "HSE06+SOC single point with band energies (7 atoms, 5×5×5 k-mesh, bands at 5 k-points): 2.4 min on 32 vCPUs (AMD EPYC).", "Together these used 2.0 vCPU-hours."]}}